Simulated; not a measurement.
{"formula": "Eu2GeB2O8", "space_group": "Pbcn", "property": "magnetic ordering temperature, exchange couplings and magnons", "method": {"name": "r²SCAN+U (U = 5.4 eV on Eu) linear response, with a classical Monte Carlo", "program": "The DFT code and UppASD 6.0.2", "known_error": "Our tests had too few crystals with such spins to give its error."}, "notes": ["These values belong to the calculated collinear order, which may well not be the real one, and another order would have others.", "The spins are turned slightly, with all the electrons free to relax, and the energy is mapped on E = −Σ J e·e over pairs of unit vectors, so a positive J favours parallel spins.", "The response is on a k-mesh of 63 points, with 532 empty bands and a smearing of 0.05 eV.", "The Curie–Weiss temperature is much rougher than an ordering temperature, and can have the wrong sign where couplings compete.", "With the same couplings, quantum spins S would have mean-field and Curie–Weiss temperatures (S + 1)/S times as large as these classical ones.", "The model leaves out the spins' dipolar energy, which matters where they order at a few kelvin.", "With a U the couplings and magnons may still be too strong. Classical spins order too low, which can hide that in the temperature.", "The remaining notes are on the crystal's structure and ground state.", "r²SCAN puts Eu's filled 4f levels too high, which narrows the gap of a compound of divalent Eu or closes it, and its volume can be 5% too small. It also binds trivalent Eu too weakly, by about 0.6 eV for each Eu atom beyond its usual error, in our test against measurement.", "Beside the open 4f shell of trivalent Ce, Eu or Yb, the gap in r²SCAN usually opens at the 4f levels, and was 4 to 8 times too narrow in our tests on five oxides.", "r²SCAN can choose the wrong magnetic order, or give one to a crystal that really has none."], "caution": "Some of these results are doubtful; see the notes after them.", "structure": {"cell": {"a": 13.538, "b": 4.449, "c": 9.417}, "sites": [["Eu", "8d", 0.1405, 0.036, 0.0273], ["Ge", "4c", 0, 0.5769, 0.25], ["B", "8d", 0.2007, 0.4681, 0.2954], ["O", "8d", 0.0049, 0.2036, 0.9012], ["O", "8d", 0.1064, 0.3457, 0.2339], ["O", "8d", 0.1938, 0.4624, 0.4481], ["O", "8d", 0.2172, 0.2221, 0.74]], "relaxed_in": "r²SCAN", "starting_structure": "a measured one from the Crystallography Open Database"}, "values": {"curie_temperature_K": null}, "ground_state": {"method": "r²SCAN", "program": "dft", "energy_above_hull_meV_per_atom": 9, "magnetic_order": "ferromagnetic"}, "notes_on_the_results": {"notes": ["None of the figures below is given as a value, since its Eu has the moment of the trivalent ion, whose real orbital moment cancels its spin, so that the real crystal may lack the model's spins on Eu.", "In this calculation it is an insulator. Its spins are Eu 6.00 μB, with what they induce around them.", "The chief couplings in meV, each with the first atom's number of such neighbours: Eu–Eu +0.21 (2 at 3.71 Å), −0.19 (1 at 3.85 Å), +0.03 (2 at 4.45 Å), +0.06 (2 at 4.72 Å), −0.03 (2 at 5.88 Å), −0.01 (2 at 7.20 Å).", "All of one atom's couplings add up to: Eu +0.33 meV. The model fades them out between 7 and 14 Å, and each sum is of the faded ones, though the chief couplings are given whole.", "Cooled in UppASD, the model ends in another collinear order, 0.21 meV per spin below this order. That gain is 55.8% of the cooled state's energy. In that state the Eu–Eu pairs at 3.85 Å that are parallel in this order have a mean cosine of −1.00, and the Eu–Eu pairs at 7.20 Å that are parallel in this order have a mean cosine of −1.00.", "In a classical Monte Carlo (UppASD) the cooled state orders at 1.8 K, against 2.9 K in mean field. That state isn't the collinear order that was calculated. Couplings from small turns may not hold so far from the calculated order, so they suggest only that turning some spins would lower it. The Curie–Weiss temperature is +1.3 K for these classical spins.", "In our tests this response put near neighbours' couplings up to about 4 meV too far in favour of the order that it started from. With couplings as weak as these, that can decide whether the order is stable, and raise its temperature and its magnons' energies and speeds.", "The remaining notes are on the crystal's structure and ground state.", "Its Eu has a moment of about 6 μB, which marks it as trivalent, or nearly so. The real trivalent ion has no moment in its ground state, since its orbital moment, which is left out here, cancels its spin. r²SCAN also puts its one empty majority-spin 4f level at or just above the Fermi level, which closes any real gap or makes it far too narrow."]}, "run_times": {"this_property": ["r²SCAN+U single point (52 atoms, 30 k-points, spin-polarised, light settings): 21 s on 16 vCPUs (AMD EPYC).", "r²SCAN+U single point with exchange couplings (52 atoms, 63 k-points, spin-polarised): 27 min on 32 vCPUs (AMD EPYC).", "UppASD, classical Heisenberg Monte Carlo temperature scan with the model's ground state (8 spins and 628 couplings per cell, supercells of some thousands of spins): 39 s on 16 vCPUs (AMD EPYC).", "Together these used 15 vCPU-hours."]}}